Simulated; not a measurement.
{"material": "amorphous Ta₆₅Ni₃₅", "nominal_atomic_percent": {"Ni": 35.0, "Ta": 65.0}, "how_its_cells_were_made": "The learned potential PET-MAD-S 1.6 cooled 6 melts of about 100 atoms (starting temperature 2400 to 2800 K) at 19 to 22 K/ps, with its pressure corrected to DFT's, to 45% of their starting temperature, and then to 300 K in a few ps. VASP, in r²SCAN at one k-point, without spin, then relaxed each glass's atoms and volume at 0 K. So fast a quench leaves more disorder than a real glass has, and the composition may really crystallise or unmix.", "cell": "Number 4 of 6. One cell's values scatter about the glass's.", "atoms_in_the_cell": {"Ni": 35, "Ta": 66}, "structure": {"method": "A learned potential's quench, relaxed in r²SCAN by VASP.", "cubic_cell_side_angstrom": 11.659, "positions_angstrom": {"Ni": [[4.61, 7.92, 10.8], [2.97, 11.63, 7.29], [11.6, 11.29, 5.85], [0.34, 3.78, 1.09], [3.93, 2.1, 10.42], [9.28, 6.96, 9.37], [3.21, 5.44, 7.38], [6.48, 11.07, 1.56], [10.68, 4.4, 6.27], [5.99, 3.13, 5.33], [2.5, 3.84, 2.25], [10.05, 7.17, 1.2], [3.38, 9.76, 8.91], [4.05, 0.78, 1.11], [6.89, 11.05, 4.04], [8.32, 3.64, 6.08], [3.18, 8.85, 1.05], [9.67, 9.29, 6.78], [6.71, 9.91, 11.09], [7.72, 1.29, 5.19], [2.37, 1.81, 5.73], [2.17, 4.64, 11.57], [10.69, 3.52, 10.7], [1.61, 5.77, 9.26], [0.16, 9.94, 3.56], [3.0, 5.71, 3.68], [10.56, 3.1, 3.07], [5.1, 6.84, 3.08], [7.55, 11.57, 9.19], [4.55, 7.35, 8.21], [10.11, 5.27, 4.1], [8.61, 8.4, 4.8], [9.8, 4.77, 1.6], [1.39, 10.41, 11.27], [10.87, 5.11, 8.84]], "Ta": [[8.54, 2.14, 10.07], [4.43, 3.36, 0.73], [0.63, 5.75, 2.56], [0.93, 3.53, 4.31], [1.0, 6.16, 5.43], [2.31, 10.93, 4.97], [5.95, 1.68, 2.89], [5.15, 0.22, 8.58], [8.65, 5.13, 11.09], [7.07, 2.11, 7.57], [4.21, 10.55, 11.32], [9.55, 10.72, 4.63], [5.89, 9.33, 8.92], [1.26, 3.12, 9.8], [2.36, 7.92, 7.27], [2.37, 0.42, 9.75], [4.4, 6.83, 5.57], [1.99, 8.05, 10.34], [11.5, 7.48, 8.44], [7.19, 10.71, 6.62], [5.46, 4.5, 3.01], [7.11, 7.73, 7.04], [7.13, 5.81, 5.08], [8.72, 11.3, 11.6], [5.69, 4.93, 7.4], [4.55, 9.62, 6.39], [8.18, 3.55, 3.62], [11.6, 5.99, 11.23], [6.62, 6.61, 9.55], [0.8, 1.27, 7.6], [5.68, 8.53, 1.45], [6.33, 8.63, 4.3], [4.94, 0.81, 5.65], [2.08, 10.84, 2.09], [3.24, 6.37, 1.24], [10.11, 1.97, 5.36], [0.29, 0.94, 3.45], [5.93, 5.77, 0.42], [10.28, 2.81, 8.17], [11.15, 0.59, 10.18], [11.04, 11.02, 1.32], [3.17, 1.62, 3.32], [3.63, 3.96, 5.31], [6.21, 3.7, 9.92], [1.23, 4.05, 7.2], [0.67, 10.14, 8.38], [8.11, 7.95, 11.56], [0.24, 8.82, 5.83], [10.79, 9.04, 10.89], [10.23, 2.08, 0.87], [6.17, 1.08, 11.29], [8.61, 9.48, 2.2], [3.81, 2.6, 7.94], [8.37, 4.89, 8.19], [8.66, 0.81, 2.69], [9.7, 0.19, 7.65], [2.48, 8.22, 3.84], [10.63, 7.69, 3.63], [3.96, 5.31, 9.89], [1.58, 1.66, 0.7], [8.8, 9.4, 9.05], [4.54, 10.64, 3.2], [0.71, 8.27, 1.38], [9.75, 6.65, 6.3], [7.34, 3.22, 1.0], [7.9, 6.38, 2.42]]}}, "density": {"method": "The volume that VASP's r²SCAN gave after the learned potential's quench.", "known_error": "Against 31 measured amorphous metals it was 3% high on average, and its root-mean-square error in a change was 9%.", "g_per_cm3": 14.7}, "resistivity": {"method": "Calculated by the Kubo–Greenwood formula, in r²SCAN without spin, by our plane-wave PAW DFT code, at 500 eV on a shifted 3×3×3 mesh. The formula's delta function is broadened to a half-width of 0.1 eV at 1/e of its height. The conductivity is averaged over the axes. The structure is VASP's relaxed one, with no thermal motion, so the temperature enters only by the Fermi function. Spin–orbit coupling, localisation beyond the cell, and a real sample's impurities, voids and surfaces are left out.", "known_error": "It narrowly missed our bar on 93 measured amorphous metals with under 40% of Mn, Fe and Co. It was about 10% low on average, and the root-mean-square error of the logarithm was 26% (32% among films), against 53% for one constant. By a split made afterwards, the 71 that are based on transition metals give 21% against 28%, with 83% of clearly different pairs in the right order, where our bar is 85%. All ten that measure over 300 µΩ cm came out at 0.4 to 0.7 of that. Only one of the 93 held nitrogen, and none was a boride or phosphide of an early transition metal.", "cautions": ["Some of these results are doubtful; see the notes after them."], "at_300_k_microohm_cm": 167.0, "at_other_broadenings_microohm_cm": {"0.05 eV": 156.0, "0.2 eV": 164.0, "0.4 eV": 158.0}, "notes_on_the_results": {"cautions": ["In this cell, the program found no broadening at which the conductivity is level at 300 K.", "Among the checked alloys that were calculated at 100 to 200 µΩ cm, one constant did as well as this method (22%), so a small difference from another such alloy may not be real."]}}, "density_of_states": {"method": "Our sums over the same levels, in r²SCAN without spin, by our plane-wave PAW DFT code, each broadened by exp(−x²/s²) with s = 0.15 eV, and counting both spins.", "known_error": "It wasn't checked against measurements. A measured Sommerfeld coefficient is larger than the bare one, by the electrons' coupling to vibrations and spins.", "at_the_fermi_level_per_ev_and_atom": 0.82}, "run_times": ["r²SCAN ground state and Kubo–Greenwood sums in our DFT code (101 atoms): 373 s on 16 vCPUs (AMD EPYC)."]}